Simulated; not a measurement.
{"formula": "Ca7Bi3O2", "space_group": "Cmmm", "property": "Bader charges", "method": {"name": "r²SCAN+rVV10, with Bader's analysis of the density", "program": "our DFT code", "known_error": "In our tests on over 100 crystals, our DFT code's and VASP's mean charges of an element differed by 0.01 e in the median, and by about 0.3 e at most, in perchlorates, where our DFT code's match a calculation with all the electrons."}, "notes": ["Sites are numbered by element in the order of the structure's list, and are given only where an element's atoms differ by 0.05 e or more.", "A Bader charge is not an oxidation state: in a salt it's usually smaller, and in an alloy it also counts how the atoms share the space.", "Our own script averages the atoms' charges, and gives any maximum of the density on a bond between two like atoms of a non-metal or metalloid to those atoms.", "Electrons between the atoms, as in an electride, count as an atom's unless the density has a maximum there.", "The values leave out spin–orbit coupling."], "structure": {"cell": {"a": 4.802, "b": 26.318, "c": 4.657}, "sites": [["Ca", "2a", 0, 0, 0], ["Ca", "4i", 0, 0.1985, 0], ["Ca", "4i", 0, 0.4054, 0], ["Ca", "4j", 0, 0.0957, 0.5], ["Bi", "2c", 0.5, 0, 0.5], ["Bi", "4j", 0, 0.3165, 0.5], ["O", "4i", 0, 0.0897, 0]], "relaxed_in": "r²SCAN+rVV10", "starting_structure": "a calculated one from the Alexandria database"}, "values": {"mean_charges_e": {"Ca": 1.35, "Bi": -2.1, "O": -1.56}, "charges_of_unlike_sites_e": {"Bi1": -2.18, "Bi2": -2.07}, "mean_basin_volumes_Å3": {"Ca": 14.9, "Bi": 52.3, "O": 16.5}}, "ground_state": {"method": "r²SCAN+rVV10", "program": "our DFT code", "energy_above_hull_meV_per_atom": 114, "magnetic_order": "none"}, "run_times": {"this_property": ["Our DFT code, r²SCAN+rVV10 single point with Bader charges (12 atoms, 288 k-points): 21 s on 16 vCPUs (AMD EPYC)."]}}